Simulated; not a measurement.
{"formula": "MnGe2Te4", "space_group": "R-3m", "property": "phonon spectrum", "method": {"name": "harmonic phonons by finite displacements in r²SCAN+rVV10", "program": "The DFT code for the forces and phonopy 4.13 for the interpolation, with our own scripts for the force constants and sums", "known_error": "In our tests on crystals that r²SCAN makes magnetic metals, the highest optical frequency at Γ, without any longitudinal shift, was typically 4% from the measured one and at worst 19% (12 crystals), but it gave a stable ferromagnet (hcp Co) a large imaginary mode in two programs."}, "notes": ["The force constants are from frozen waves at 6 distinct wavevectors, on a superlattice that is at least 7 Å across. The softest waves were calculated again with more k-points.", "In its magnetic state the force constants repeat in a cell 2 times the primitive one, in which modes are counted.", "The electrons are smeared by 0.15 eV, which weakens any anomaly that comes from the Fermi surface.", "The modes are counted in a larger cell than the crystal's primitive one, and each wave holds several of the crystal's own. So Γ, the zone's boundary and a wave that doubles the cell are here the larger cell's, and no frequency counts as the crystal's value at one of those.", "The sums over the modes are given whether or not the crystal survives to each temperature, and leave out anharmonicity, thermal expansion, the electrons' part and the spins' part.", "The k-points can move a metal's low modes far: in our tests a denser mesh raised one by half in one metal, and made a large imaginary one real in another.", "An instability that the Fermi surface causes between the calculated wavevectors could be missed, as could a weak one to a uniform strain.", "The Debye temperature is that of a Debye spectrum with the same mean frequency, and can lie far from the usual one, which rests on the sound waves.", "Wavevectors q are in the reciprocal axes of the conventional cell.", "The values leave out spin–orbit coupling.", "The remaining notes are on the crystal's structure and ground state.", "r²SCAN+rVV10 can give a metal moments that are too large, or that the real one lacks, and can choose the wrong order."], "caution": "Some of these results are doubtful; see the notes after them.", "structure": {"cell": {"a": 3.988, "c": 41.307}, "sites": [["Mn", "3a", 0, 0, 0], ["Ge", "6c", 0, 0, 0.2434], ["Te", "6c", 0, 0, 0.1263], ["Te", "6c", 0, 0, 0.3706]], "relaxed_in": "r²SCAN+rVV10", "starting_structure": "a calculated one from the Alexandria database"}, "values": {"has_imaginary_modes": false, "highest_frequency_cm-1": 216, "dispersion_in_the_larger_cell_cm-1": {"(ζ, 0, 0)": {"ζ = 0": [0, 0, 0, 32, 34, 44, 45, 56, 56, 58, 63, 63, 69, 76, 78, 79, 83, 84, 85, 86, 93, 103, 105, 107, 143, 146, 148, 148, 150, 153, 153, 155, 176, 181, 184, 185, 187, 190, 198, 206, 209, 215], "ζ = 3/4*": [39, 41, 48, 49, 53, 57, 60, 64, 66, 68, 73, 77, 78, 79, 79, 84, 85, 88, 89, 95, 99, 100, 105, 109, 144, 145, 148, 149, 153, 154, 158, 158, 172, 173, 180, 181, 183, 185, 188, 189, 199, 202], "ζ = 3/2": [58, 59, 61, 61, 62, 64, 69, 70, 76, 77, 80, 81, 81, 82, 83, 84, 85, 86, 91, 92, 102, 103, 105, 106, 144, 144, 145, 145, 146, 146, 148, 148, 175, 176, 179, 180, 183, 185, 189, 189, 209, 209]}, "(ζ, ζ, 0)": {"ζ = 0": [0, 0, 0, 32, 34, 44, 45, 56, 56, 58, 63, 63, 69, 76, 78, 79, 83, 84, 85, 86, 93, 103, 105, 107, 143, 146, 148, 148, 150, 153, 153, 155, 176, 181, 184, 185, 187, 190, 198, 206, 209, 215], "ζ = 1/3*": [46, 51, 54, 56, 57, 63, 67, 68, 68, 70, 73, 80, 81, 84, 85, 87, 91, 93, 94, 98, 100, 101, 105, 105, 140, 141, 148, 149, 152, 153, 157, 157, 168, 168, 177, 177, 178, 179, 190, 192, 197, 200], "ζ = 1/2": [58, 59, 61, 61, 62, 64, 69, 70, 76, 77, 80, 81, 81, 82, 83, 84, 85, 86, 91, 92, 102, 103, 105, 106, 144, 144, 145, 145, 146, 146, 148, 148, 175, 176, 179, 180, 183, 185, 189, 189, 209, 209]}, "(0, 0, ζ)": {"ζ = 0": [0, 0, 0, 32, 34, 44, 45, 56, 56, 58, 63, 63, 69, 76, 78, 79, 83, 84, 85, 86, 93, 103, 105, 107, 143, 146, 148, 148, 150, 153, 153, 155, 176, 181, 184, 185, 187, 190, 198, 206, 209, 215], "ζ = 3/4*": [8, 8, 15, 30, 32, 45, 45, 50, 57, 58, 62, 67, 69, 76, 78, 79, 83, 83, 84, 87, 92, 103, 105, 106, 143, 145, 148, 148, 150, 153, 153, 155, 176, 181, 184, 184, 187, 190, 198, 206, 208, 215], "ζ = 3/2": [12, 13, 24, 27, 30, 43, 45, 46, 57, 58, 61, 69, 70, 76, 78, 78, 82, 83, 84, 87, 92, 103, 105, 106, 144, 145, 148, 148, 150, 153, 153, 155, 177, 181, 183, 184, 187, 190, 198, 207, 207, 216]}}, "density_of_states": {"bin_width_cm-1": 20, "percent_of_modes": [0, 3, 12, 18, 17, 7, 0, 19, 8, 12, 4]}, "mean_frequency_cm-1": 115, "mean_frequency_by_element_cm-1": {"Mn": 169, "Ge": 126, "Te": 96}, "debye_temperature_of_the_mean_frequency_K": 221, "widest_gap_cm-1": 29, "branch_groups": [{"branches": 24, "range_cm-1": [0, 110], "kinetic_energy_percent": {"Te": 77, "Ge": 18}}, {"branches": 8, "range_cm-1": [139, 160], "kinetic_energy_percent": {"Ge": 59, "Te": 40}}, {"branches": 10, "range_cm-1": [168, 216], "kinetic_energy_percent": {"Mn": 49, "Ge": 28, "Te": 23}}], "zero_point_energy_meV_per_atom": 21.4, "vibrational_free_energy_meV_per_atom": {"50 K": 20, "100 K": 13, "200 K": -14, "298 K": -53, "600 K": -217, "1000 K": -494}, "vibrational_entropy_J_per_K_mol_atoms": {"50 K": 7.2, "100 K": 18.3, "200 K": 33.3, "298 K": 42.9, "600 K": 60.0, "1000 K": 72.7}, "isochoric_heat_capacity_J_per_K_mol_atoms": {"50 K": 11.9, "100 K": 19.6, "200 K": 23.3, "298 K": 24.2, "600 K": 24.8, "1000 K": 24.9}, "isochoric_specific_heat_at_298_K_J_per_g_K": 0.238, "mean_on_site_force_constant_N_per_m": {"Mn": 99, "Ge": 79, "Te": 83}, "rms_displacement_along_one_axis_at_298_K_Å": {"Mn": 0.106, "Ge": 0.122, "Te": 0.111}, "rms_displacement_along_one_axis_at_0_K_Å": {"Mn": 0.047, "Ge": 0.048, "Te": 0.041}, "rms_displacement_by_axis_at_298_K_Å": {"Mn": {"c": 0.108, "perpendicular to c": 0.105}, "Ge": {"c": 0.129, "perpendicular to c": 0.118}, "Te": {"c": 0.117, "perpendicular to c": 0.108}}}, "ground_state": {"method": "r²SCAN+rVV10", "program": "dft", "energy_above_hull_meV_per_atom": 5, "magnetic_order": "antiferromagnetic"}, "notes_on_the_results": {"notes": ["At Γ the optical modes are at 32, 34, 44, 45, 56, 56, 58, 63, 63, 69, 76, 78, 79, 83, 84, 85, 86, 93, 103, 105, 107, 143, 146, 148, 148, 150, 153, 153, 155, 176, 181, 184, 185, 187, 190, 198, 206, 209 and 215 cm⁻¹.", "On the zone's boundary, where a wave doubles the cell, the lowest mode at each point is 12 cm⁻¹ at q = (0, 0, 3/2), 41 cm⁻¹ at q = (0, 1/4, 5/4), 42 cm⁻¹ at q = (1/4, 0, 1/4), 58 cm⁻¹ at q = (1/2, 0, 1/2) and 60 cm⁻¹ at q = (1/4, 1/4, 3/4). The softest has 73% of its kinetic energy on Te and 18% on Ge, and moves the atoms mostly perpendicular to c.", "The displacements are rough, since they rest on long waves that slide layers, chains or molecules past one another.", "The forces are those of its calculated antiferromagnetic order at 0 K.", "The dispersion's lines are in the reciprocal axes of the conventional cell, and run from Γ up to the wave that doubles the cell in which modes are counted, so each point also has the modes that are folded onto it. A point with * is interpolated, which is least sure for the lowest branches, and can make a real mode imaginary. On a superlattice under 10 Å across, a low mode with * can be off by half or more, as one was in our test of HfVGe. The moments make some equivalent directions unlike. Each line is only one of those, and its indices don't say which.", "The remaining notes are on the crystal's structure and ground state.", "A non-collinear magnetic order, of which none was calculated, is likely to be lower.", "In its magnetic order, a distortion strains the crystal by up to 0.4% and shifts atoms by up to 0.04 Å, which is averaged out in the structure that is given."]}, "run_times": {"this_property": ["r²SCAN+rVV10 single point, 130 runs (spin-polarised): from 51 s (28 atoms, 60 k-points) to 11 min (56 atoms, 70 k-points) on 16 vCPUs, summing to 9.3 h.", "phonopy, phonon spectrum and thermal properties from given force constants (14 atoms): 3 s on 4 vCPUs (AMD EPYC).", "phonopy, phonon density of states from given force constants (14 atoms): 2 s on 4 vCPUs (AMD EPYC).", "phonopy, phonon dispersion from given force constants (14 atoms): 2 s on 4 vCPUs (AMD EPYC).", "Together these used 149 vCPU-hours."]}}